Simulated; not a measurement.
{"formula": "CsCrH2F6", "space_group": "C2/c", "property": "relaxed structure and formation energy", "method": {"name": "r²SCAN+U+rVV10 (U = 1 eV on Cr)", "program": "dft", "known_error": "On oxides and halides with a U in our tests, it missed measured formation enthalpies by 0.03 eV per atom and volumes by 2% on average; but in 131 F-rich crystals, r²SCAN+rVV10, mostly without a U, made every volume smaller than the measured one, by 6% on average. Its competing phases and elements may have used any of our builds. Put on one zero, their energies agreed within 0.13 meV per atom in nine of ten, but about one magnetic run in fifty ended in another state."}, "notes": ["The hull is built from a list of measured and predicted phases of these elements, in the same method. Most of those were relaxed by a learned potential and then loosely by DFT, which in a few left the potential's cell as it was.", "The energies of the metals with a U, and of O₂, F₂ and Cl₂, each have a shift that is fitted to measured formation enthalpies.", "In our tests on fluorides of Cr and Co, the method favoured the metal's higher valence by about 0.2 eV per metal atom, which bears on the energy above the hull.", "The formation energy leaves out zero-point energy, which matters with so much hydrogen.", "A label such as F1 counts that element's sites, in the structure's order.", "The formation energy is relative to bcc Cs, Cr's fitted energy, H₂ molecules and F₂'s fitted energy.", "Our list of phases has no other structure of this formula, so none was compared.", "In our tests on five chlorides and bromides, the gap in r²SCAN with a U was up to 1.5 eV too narrow. We have tested no fluoride, whose gap may be several eV too narrow.", "r²SCAN+U+rVV10 can choose the wrong magnetic order, or give one to a crystal that really has none."], "caution": "Some of these results are doubtful; see the notes after them.", "structure": {"cell": {"a": 9.438, "b": 10.636, "c": 5.503, "beta": 97.04}, "sites": [["Cs", "4e", 0, 0.1506, 0.25], ["Cr", "4e", 0, 0.5639, 0.25], ["H", "8f", 0.1515, 0.1861, 0.8085], ["F", "8f", 0.0999, 0.4344, 0.4596], ["F", "8f", 0.1272, 0.3133, 0.8908], ["F", "8f", 0.1516, 0.0992, 0.7559]], "relaxed_in": "r²SCAN+U+rVV10 (U = 1 eV on Cr)", "before_relaxation": {"source": "a calculated one from the Alexandria database", "space_group": "C2/c", "cell": {"a": 9.826, "b": 10.874, "c": 5.64, "beta": 92.92}, "sites": [["Cs", "4e", 0, 0.1458, 0.25], ["Cr", "4e", 0, 0.5635, 0.25], ["H", "8f", 0.1437, 0.1939, 0.7897], ["F", "8f", 0.0961, 0.4349, 0.448], ["F", "8f", 0.124, 0.3142, 0.8785], ["F", "8f", 0.1471, 0.1071, 0.735]]}}, "values": {"formation_energy_eV_per_atom": -2.515, "energy_above_hull_meV_per_atom": 41, "band_gap_eV": 3.5, "gap_is_direct": false, "least_direct_gap_eV": 3.53, "density_g_per_cm3": 3.65, "volume_Å3_per_atom": 13.71, "magnetic_order": "ferromagnetic", "kind_of_order_is_decided_in_this_method": false, "net_moment_μB_per_formula_unit": 3.0, "dimensions_of_bonding": 2, "is_polar": false, "nearest_neighbours_Å": {"H–F": 0.97, "Cr–F": 1.88, "Cs–F": 2.99}, "neighbours": {"Cs": "12 F at 2.99 to 3.71 Å [4 more F at 3.98 to 4.02 Å]", "Cr": "6 F (2 at 1.88, 2 at 1.95 and 2 at 1.96 Å) [CrF₆ octahedron, angles 77 to 104°]", "H": "1 F at 0.97 Å, facing 1 F at 1.45 Å (F–H···F 171°)", "F1": "2 Cr at 1.95 and 1.96 Å (103° apart) and 1 Cs at 3.33 Å", "F2": "1 H at 1.45 Å (bonded to another atom), 1 Cr at 1.88 Å and 2 Cs at 2.99 and 3.71 Å", "F3": "1 H at 0.97 Å and 3 Cs (2 at 3.02 and 1 at 3.27 Å)"}, "shortest_distances_of_other_pairs_Å": {"Cr–Cr": 3.07}, "lowest_mixture_of_other_formulas": [{"formula": "CsH3F4", "space_group": "R-3c", "share_of_atoms": 0.533, "formation_energy_eV_per_atom": -2.096, "structure_is_by_analogy": true}, {"formula": "CrF3", "space_group": "R-3c", "share_of_atoms": 0.267, "formation_energy_eV_per_atom": -3.045, "structure_is_from": "the Materials Project"}, {"formula": "CsCrF4", "space_group": "P-62m", "share_of_atoms": 0.2, "formation_energy_eV_per_atom": -3.128, "structure_is_from": "the Materials Project"}], "energy_above_that_mixture_meV_per_atom": 41}, "notes_on_the_results": {"notes": ["DFT reaches this structure both by itself and after a learned potential has taken the relaxation's first steps. No distortion of lower symmetry was looked for, except any that an order of spins or orbitals brings, so the crystal may be unstable against one.", "Through its 6 F, Cr shares edges with 2 Cr. That count leaves out Cs.", "The strongest bonds, judged by their lengths, form layers, and the shortest contact between those is H–F at 2.50 Å. Between atoms other than H it is F–F at 2.78 Å.", "The magnetic order is undecided, since the lowest states are too close to rank with confidence.", "Occupations of the d shells' natural orbitals, out of 1 for each spin, with U = 1 eV on Cr: Cr, majority 0.98, 0.97 × 2, 0.24, 0.23 and minority 0.20, 0.19, 0.09, 0.08 × 2.", "The band gap is indirect, from Γ to a point near k = (0.27, 0, 0.22). Both edges of the gap belong to the majority spin. The least direct gap within one spin lies at a point near k = (0.27, 0, 0.08). Here k is in the reciprocal axes of the conventional cell."]}, "run_times": {"relaxation_and_ground_state": ["The learned potential PET-OMat, first guess at the structure, which DFT may not use (20 atoms): 11 s on 4 vCPUs (AMD EPYC).", "r²SCAN+U+rVV10 single point, 18 runs (spin-polarised): from 6 s (20 atoms, 30 k-points) to 23 s (40 atoms, 32 k-points, light settings) on 16 vCPUs (Intel Xeon), summing to 4.5 min.", "r²SCAN+U+rVV10 single point, 6 runs (20 atoms, light settings): from 19 s (24 k-points) to 31 s (24 k-points, spin-polarised) on 4 vCPUs (Intel Xeon), summing to 2.5 min.", "r²SCAN+U+rVV10 relaxation, 8 runs (spin-polarised): from 11 s (20 atoms, 36 k-points, 2 steps) to 42 s (40 atoms, 84 k-points, 2 steps) on 16 vCPUs (Intel Xeon), summing to 3.2 min.", "r²SCAN+U+rVV10 single point with band energies, 2 runs (20 atoms, 168 k-points, spin-polarised): 30 s (bands at 39 k-points) and 51 s (bands at 93 k-points) on 16 vCPUs (Intel Xeon).", "Together these used 2.6 vCPU-hours."]}}